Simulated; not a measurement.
{"formula": "AgCdAlTe3", "space_group": "Cm", "property": "dielectric response", "method": {"name": "r²SCAN perturbation theory for the field, and r²SCAN+rVV10 finite displacements for the vibrations, at 0 K", "program": "dft"}, "notes": ["In our tests on crystals that have gaps under 1.5 eV and no Pb or Bi, the electronic permittivity was up to 40% off.", "The indices and the reflectance, at normal incidence, hold well below the gap and above the vibrations, and the polarisability is by Clausius and Mossotti's relation. A single permittivity is a mean over directions, and the single index and the reflectance follow from the mean electronic permittivity. The principal indices are listed lowest first, and the birefringence is their spread.", "Tensors have x along a and y in the plane of a and b, and a Born tensor is that of the atom at its site's listed position, with a row for each direction of the field. An element's sites are numbered in the structure's order.", "The listed frequencies are harmonic, at Γ and transverse, with each degenerate set given once. Stability away from Γ wasn't calculated.", "The static permittivity is for a cell that keeps its shape, so it leaves out any part from a piezoelectric strain.", "The values leave out spin–orbit coupling.", "The remaining notes are on the crystal's structure and ground state.", "r²SCAN+rVV10 puts Cu's and Ag's filled d levels too high, so such a compound's gap is typically 0.6 to 1.1 eV too narrow, and can close."], "caution": "Some of these results are doubtful; see the notes after them.", "values": {"static_permittivity": 10.1, "electronic_permittivity": 7.7, "ionic_permittivity": 2.37, "refractive_index": 2.78, "principal_refractive_indices": [2.757, 2.775, 2.794], "birefringence": 0.037, "reflectance_below_the_gap": 0.221, "electronic_polarisability_Å3_per_formula_unit": 31.4, "static_permittivity_tensor": [[9.9, 0, 0.09], [0, 10.3, 0], [0.09, 0, 9.98]], "electronic_permittivity_tensor": [[7.72, 0, -0.04], [0, 7.6, 0], [-0.04, 0, 7.79]], "born_charges_e": [{"site": "Ag", "mean": 1.08, "tensor": [[1.03, 0, -0.07], [0, 1.06, 0], [0, 0, 1.14]]}, {"site": "Cd", "mean": 2.23, "tensor": [[2.29, 0, -0.18], [0, 2.11, 0], [0.07, 0, 2.28]]}, {"site": "Al", "mean": 2.44, "tensor": [[2.44, 0, 0.35], [0, 2.69, 0], [-0.02, 0, 2.19]]}, {"site": "Te1", "mean": -1.97, "tensor": [[-1.28, 0, -0.05], [0, -2.59, 0], [-0.05, 0, -2.02]]}, {"site": "Te2", "mean": -1.82, "tensor": [[-2.13, 0, -0.4], [0, -1.31, 0], [-0.35, 0, -2.0]]}, {"site": "Te3", "mean": -1.96, "tensor": [[-2.34, 0, 0.35], [0, -1.95, 0], [0.35, 0, -1.59]]}], "infrared_active_frequencies_cm-1": [27, 52, 53, 61, 106, 116, 122, 138, 141, 146, 147, 157, 242, 309, 332], "permittivity_that_each_adds": [0.04, 0.02, 0.04, 0.08, 0.18, 0.22, 0.11, 0.16, 0.0, 0.18, 0.17, 0.25, 0.49, 0.2, 0.22], "other_optical_frequencies_cm-1": [], "highest_polar_longitudinal_frequency_cm-1": 346}, "structure": {"cell": {"a": 14.828, "b": 4.427, "c": 6.434, "beta": 115.74}, "sites": [["Ag", "2a", 0, 0, 0], ["Cd", "2a", 0.3283, 0, 0.3257], ["Al", "2a", 0.6595, 0, 0.6421], ["Te", "2a", 0.1602, 0, 0.8833], ["Te", "2a", 0.5014, 0, 0.2558], ["Te", "2a", 0.8242, 0, 0.5899]], "relaxed_in": "r²SCAN+rVV10", "starting_structure": "a calculated one, made by putting other elements into a structure from the Materials Project or the Crystallography Open Database and relaxing it with the learned potential PET-OMat"}, "ground_state": {"method": "r²SCAN+rVV10", "program": "dft", "energy_above_hull_meV_per_atom": 20, "magnetic_order": "none"}, "notes_on_the_results": {"notes": ["The least direct gap is only 0.94 eV in r²SCAN, whose gaps are usually too narrow, so the electronic permittivity and the figures that follow from it may be too large. In our tests r²SCAN's ε∞ was 7% above measurement in GaAs, but 29% in Cu₂O, whose band edge has d states.", "Of the 2.37 that the ions add to the mean permittivity, 0.49 comes from the vibration at 242 cm⁻¹ (kinetic energy 83% Al and 17% Te), 0.25 from that at 157 cm⁻¹ (56% Te and 41% Cd) and 0.22 from that at 116 cm⁻¹ (39% Te, 37% Ag and 21% Cd). The lowest vibration that adds 0.1 or more is at 106 cm⁻¹ (60% Te, 22% Ag and 17% Cd), and adds 0.18. The polar vibrations' mean frequency, weighted by what each adds and taken over inverse squares, is 136 cm⁻¹. That leaves out those under 53 cm⁻¹, which together add only 0.06.", "The lowest optical vibration's kinetic energy is 43% Te, 34% Ag and 22% Cd, and the highest one's 88% Al and 12% Te."], "on_the_method": {"known_error": "In our tests against measurements, in r²SCAN, electronic permittivities over 5, in transition metals' compounds, were typically 16% too high (12 crystals), and static ones under 20 in those compounds were 13% off (10, mostly measured at room temperature)."}}, "run_times": {"this_property": ["r²SCAN+rVV10 finite-difference Γ-point phonons with their ground state (6 atoms, 135 k-points): 86 s on 16 vCPUs (AMD EPYC).", "r²SCAN DFPT permittivity and Born charges with their ground state (6 atoms, 135 k-points, further k-points of its own for the field's response): 39 s on 16 vCPUs (AMD EPYC).", "Together these used 33 vCPU-minutes."]}}